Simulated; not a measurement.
{"formula": "AgPdO(PO4)", "space_group": "P-1", "property": "refractive index and optical absorption", "method": {"name": "r²SCAN by independent particles, moved to HSE06's gap, without excitons, local fields, phonons or spin–orbit coupling", "program": "dft", "known_error": "We have no test on magnets, and in our tests on 54 other crystals with direct gaps over 1.2 eV, it missed the refractive index measured below the gap by 3% on average."}, "notes": ["The onsets share the error of HSE06's gap. In our one test on a magnet of a 4d or 5d metal HSE06's gap was about 2 eV wider than the measured one, and in 44 magnetic insulators of 3d metals it missed by 0.7 eV on average.", "The remaining notes are on the crystal's structure and ground state.", "r²SCAN can choose the wrong magnetic order, or give one to a crystal that really has none."], "caution": "Some of these results are doubtful; see the notes after them.", "values": {"refractive_index_at_long_wavelengths": 3.62, "electronic_permittivity": 13.1, "refractive_index_at_589_nm": 2.99, "refractive_index_at_589_nm_by_polarisation": {"at 39° from a": 2.12, "at 53° from a": 2.89, "at 36° from c": 3.76}, "birefringence_at_long_wavelengths": 1.82, "birefringence_at_589_nm": 1.637, "abbe_number": null, "onset_of_direct_absorption_at_1_per_μm_eV": 0.68, "onset_above_band_gap_eV": 0.04, "onset_of_direct_absorption_at_10_per_μm_eV": 0.73, "direct_absorption_at_589_nm_per_μm": 44, "efficiency_of_an_ideal_solar_cell_0.5_μm_thick_by_direct_absorption_percent": 20.8}, "structure": {"cell": {"a": 5.337, "b": 5.7, "c": 7.068, "alpha": 105.01, "beta": 105.74, "gamma": 103.17}, "sites": [["Ag", "2i", 0.3351, 0.6615, 0.2672], ["Pd", "1a", 0, 0, 0], ["Pd", "1b", 0, 0, 0.5], ["P", "2i", 0.3239, 0.6989, 0.7619], ["O", "2i", 0.1035, 0.6916, 0.871], ["O", "2i", 0.1202, 0.9361, 0.2655], ["O", "2i", 0.2633, 0.4266, 0.6145], ["O", "2i", 0.3219, 0.8918, 0.6453], ["O", "2i", 0.3878, 0.2295, 0.0675]], "relaxed_in": "r²SCAN", "starting_structure": "a calculated one from the Alexandria database"}, "ground_state": {"method": "r²SCAN", "program": "dft", "energy_above_hull_meV_per_atom": 44, "magnetic_order": "antiferromagnetic"}, "notes_on_the_results": {"notes": ["Every transition is moved up by 0.37 eV, which makes the least direct gap 0.68 eV, as in HSE06. The band gap in HSE06 is 0.64 eV, and without phonons nothing is absorbed between the two.", "The transition across r²SCAN's least direct gap is weak: its Kane energy 2|p|²/m is 0.06 eV, as a mean over polarisations. No transition at that point up to 3.0 eV higher has a mean Kane energy of 1 eV. But absorption is strong just above that gap, so the transition across the least direct gap doesn't describe the edge.", "Some polarisation reaches 1 per μm at 0.68 eV, and at 0.76 eV all of them do, a spread of 0.08 eV. The first polarisation lies at 34° from c and the last at 40° from b, 87° apart.", "Up to 8 eV, the mean ε₂, smoothed by 0.1 eV, has peaks of 15 at 0.8 eV, 11 at 2.1 eV and 5.4 at 3.7 eV.", "Light of 589 nm lies above the direct gap, so the index there is the real part of a complex one, which we haven't tested and which can change fast with the wavelength. The mean index doesn't rise from 656 nm to 486, where it is 3.45 and 1.93, so it has no Abbe number.", "Sunlight (AM1.5G) offers 61.1 mA/cm² above the band gap of 0.64 eV, of which a film 500 nm thick on a mirror, with no reflection at its front, absorbs 61.0. With only the radiative loss of a perfect absorber with that gap, a film's efficiency would be 20.8%. That is as uncertain as the absorption near the edge.", "The shift exceeds the gap that it corrects, so the strength of the absorption near the edge is uncertain. Where that absorption is strong, the index is uncertain too, even at long wavelengths. In a magnet one shift for all transitions is crude, and those within an ion's own shell, which colour many such crystals, are missing.", "HSE06 can hold up moments and open a false gap in a compound of a 4d or 5d metal that is really a metal, as many ruthenates and molybdates are.", "The remaining notes are on the crystal's structure and ground state.", "The crystal's relaxation began in space group C2/c with 16 atoms in the primitive cell, and didn't keep that symmetry.", "Without a U, the gap in r²SCAN of a compound with moments on an open d shell can be several times too narrow."]}, "run_times": {"this_property": ["HSE06 single point with band energies, 3 runs (32 atoms, 24 k-points, spin-polarised): from 2.1 min (bands at 6 k-points) to 2.5 min (bands at 14 k-points) on 16 vCPUs (AMD EPYC), summing to 7.1 min.", "PBEsol+U single point, 2 runs (32 atoms, 8 k-points, spin-polarised): 13 to 19 s each on 4 vCPUs (AMD EPYC).", "PBEsol+U search for the lowest filling of the orbitals (32 atoms, 8 k-points, spin-polarised, light settings): 25 s on 4 vCPUs (AMD EPYC).", "r²SCAN single point with independent-particle optics (32 atoms, 384 k-points, 96-point k-mesh for the optics, 250 bands, k·p interpolation between the k-points, spin-polarised): 4.3 min on 16 vCPUs (AMD EPYC).", "r²SCAN single point with independent-particle optics (32 atoms, 384 k-points, 1 k-point for the optics, 57 empty bands, spin-polarised): 6.0 min on 16 vCPUs (AMD EPYC).", "Together these used 4.7 vCPU-hours."]}}